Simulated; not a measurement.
{"formula": "BaSe2S", "space_group": "Cc", "property": "Bader charges", "method": {"name": "r²SCAN+rVV10, with Bader's analysis of the density", "program": "our DFT code", "known_error": "In our tests on over 100 crystals, our DFT code's and VASP's mean charges of an element differed by 0.01 e in the median, and by about 0.3 e at most, in perchlorates, where our DFT code's match a calculation with all the electrons."}, "notes": ["A Bader charge is not an oxidation state: in a salt it's usually smaller, and in an alloy it also counts how the atoms share the space.", "Our own script averages the atoms' charges, and gives any maximum of the density on a bond between two like atoms of a non-metal or metalloid to those atoms.", "The remaining notes are on the crystal's structure and ground state.", "The gap in r²SCAN+rVV10 is typically 20 to 30% too narrow, by our tests."], "structure": {"cell": {"a": 11.148, "b": 5.793, "c": 8.351, "beta": 104.11}, "sites": [["Ba", "4a", 0, 0.1491, 0], ["Se", "4a", 0.1007, 0.3601, 0.6803], ["Se", "4a", 0.4052, 0.1466, 0.8197], ["S", "4a", 0.2477, 0.1629, 0.5893]], "relaxed_in": "r²SCAN+rVV10", "starting_structure": "a calculated one from the Alexandria database"}, "values": {"mean_charges_e": {"Ba": 1.47, "Se": -0.48, "S": -0.51}, "mean_basin_volumes_Å3": {"Ba": 29.1, "Se": 34.4, "S": 30.1}}, "ground_state": {"method": "r²SCAN+rVV10", "program": "our DFT code", "energy_above_hull_meV_per_atom": 178, "magnetic_order": "none"}, "notes_on_the_results": {"notes": ["The basins leave out 2% of the cell, where the density is under 0.001 electrons per bohr³.", "The remaining notes are on the crystal's structure and ground state.", "Another structure of this formula, one from OQMD in space group P-42_1m, lies 126 meV per atom below the crystal."]}, "run_times": {"this_property": ["Our DFT code, r²SCAN+rVV10 single point with Bader charges (8 atoms, 180 k-points): 57 s on 4 vCPUs (Intel Xeon)."]}}